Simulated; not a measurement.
{"formula": "Sc3BiP2", "space_group": "P6_3/mmc", "property": "relaxed structure and formation energy", "method": {"name": "r²SCAN", "program": "dft", "known_error": "On compounds other than oxides and halides in our tests, it missed measured formation enthalpies by 0.06 eV per atom and volumes by 1.6% on average. Its competing phases and elements may have used any of our builds. Put on one zero, their energies agreed within 0.13 meV per atom in nine of ten, but about one magnetic run in fifty ended in another state."}, "notes": ["A learned potential took the relaxation's first steps, and DFT finished it. No distortion of lower symmetry was looked for, except any that an order of spins or orbitals brings, so the crystal may be unstable against one.", "The values with spin–orbit coupling rest on a further run, with no atom moved. All the others leave it out.", "The hull is built from a list of measured and predicted phases of these elements, in the same method. Most of those were relaxed by a learned potential and then loosely by DFT, which in a few left the potential's cell as it was.", "In our tests the cohesive energies of 22 transition metals missed by 0.4 eV per atom on average, and a compound carries its elements' errors in proportion.", "Without spin–orbit coupling, which lowers free atoms of Tl, Pb, Bi and Po, the cohesive energy is too high.", "The states at the Fermi level are averaged over about 0.1 eV.", "A label such as Sc1 counts that element's sites, in the structure's order.", "The formation energy is relative to hcp Sc (ferromagnetic in r²SCAN, unlike the real metal; the moments lower that metal by about 40 meV per Sc atom), rhombohedral Bi and black P (measured enthalpies usually start from red P or else from white P, which lies higher).", "Our list of phases has no other structure of this formula, so none was compared."], "structure": {"cell": {"a": 3.827, "c": 20.051}, "sites": [["Sc", "2a", 0, 0, 0], ["Sc", "4f", "1/3", "2/3", 0.1458], ["Bi", "2b", 0, 0, 0.25], ["P", "4f", "1/3", "2/3", 0.5764]], "relaxed_in": "r²SCAN", "before_relaxation": {"source": "a guess, made by putting other elements into another crystal's structure, and relaxing or resizing it with learned potentials", "space_group": "P6_3/mmc", "cell": {"a": 3.839, "c": 19.903}, "sites": [["Sc", "2a", 0, 0, 0], ["Sc", "4f", "1/3", "2/3", 0.147], ["Bi", "2b", 0, 0, 0.25], ["P", "4f", "1/3", "2/3", 0.5769]]}}, "values": {"formation_energy_eV_per_atom": -1.405, "energy_above_hull_meV_per_atom": 6, "cohesive_energy_eV_per_atom": 4.93, "band_gap_eV": 0.0, "states_at_fermi_level_per_eV_per_atom": 0.38, "unenhanced_sommerfeld_coefficient_mJ_per_K2_per_mol_of_atoms": 0.89, "density_g_per_cm3": 5.3, "volume_Å3_per_atom": 21.19, "magnetic_order": "none", "formation_energy_with_spin_orbit_eV_per_atom": -1.403, "band_gap_with_spin_orbit_eV": 0.0, "states_at_fermi_level_with_spin_orbit_per_eV_per_atom": 0.39, "dimensions_of_bonding": 3, "is_polar": false, "nearest_neighbours_Å": {"Sc–P": 2.61, "Sc–Bi": 3.04}, "neighbours": {"Sc1": "6 P at 2.69 Å and 6 Sc at 3.66 Å [ScP₆ octahedron]", "Sc2": "3 P at 2.61 Å, 3 Bi at 3.04 Å and 3 Sc at 3.66 Å", "Bi": "6 Sc at 3.04 Å [trigonal prism]", "P": "6 Sc (3 at 2.61 and 3 at 2.69 Å) [PSc₆ octahedron, angles 87 to 94°]"}, "shortest_distances_of_other_pairs_Å": {"Bi–Bi": 3.83}, "lowest_mixture_of_other_formulas": [{"formula": "ScP", "space_group": "Fm-3m", "share_of_atoms": 0.667, "formation_energy_eV_per_atom": -1.693, "structure_is_from": "the Materials Project"}, {"formula": "ScBi", "space_group": "P6_3/mmc", "share_of_atoms": 0.333, "formation_energy_eV_per_atom": -0.85, "structure_is_from": "our own calculations"}], "energy_above_that_mixture_meV_per_atom": 6}, "notes_on_the_results": {"notes": ["Through its 6 P, Sc1 shares edges with 12 Sc, and corners with 6 Sc (Sc–P–Sc 177°). Through its 3 P, Sc2 shares edges with 3 Sc, and corners with 9 Sc (Sc–P–Sc 94 to 177°). That count leaves out Bi.", "The relaxed crystal is itself among the listed phases, one built by analogy with a form of Sc₃P₂Te.", "No lower state came from starting with parallel or opposed spins."]}, "run_times": {"relaxation_and_ground_state": ["The learned potential PET-MAD, first guess at the structure, which DFT may not use (12 atoms): 8 s on 4 vCPUs (AMD EPYC).", "r²SCAN single point, 8 runs (12 atoms): from 8 s (162 k-points, light settings) to 25 s (162 k-points, spin-polarised, light settings) on 4 vCPUs (AMD EPYC), summing to 2.1 min.", "r²SCAN single point, 2 runs (24 atoms, 100 k-points, spin-polarised, light settings): 18 to 20 s each on 16 vCPUs (AMD EPYC).", "r²SCAN relaxation, 2 runs (12 atoms): 10 s (200 k-points, 5 steps) and 10 s (507 k-points, 4 steps) on 16 vCPUs (AMD EPYC).", "r²SCAN single point with band energies (12 atoms, 200 k-points, bands at 114 k-points): 10 s on 16 vCPUs (AMD EPYC).", "r²SCAN single point with density of states (12 atoms, 128 k-points, 1,024-point k-mesh for the density of states): 9 s on 16 vCPUs (AMD EPYC).", "r²SCAN+SOC single point with density of states (12 atoms, 128 k-points, 1,024-point k-mesh for the density of states): 23 s on 16 vCPUs (AMD EPYC).", "Together these used 36 vCPU-minutes."]}}